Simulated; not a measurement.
{"formula": "Sr2Cu2CoO2S2", "space_group": "I4/mmm", "property": "effective masses", "method": {"name": "r²SCAN without spin–orbit coupling or phonons, as the bare bands' conductivity masses, averaged over each edge's carriers at 300 K", "program": "The DFT code and BoltzTraP2 26.3.1", "known_error": "We have no test on magnets, whose masses depend strongly on the functional."}, "notes": ["A carrier's mass is the harmonic mean over directions.", "The distance to the next band is the least at one k-point, among the states within 0.1 eV of the edge.", "The masses are averaged over magnetic domains.", "The moments are held in their order, which a real crystal may have lost at 300 K. Another order, even of nearly the same energy, can halve or double a heavy mass.", "The remaining notes are on the crystal's structure and ground state.", "r²SCAN can choose the wrong magnetic order, or give one to a crystal that really has none.", "r²SCAN puts the magnetic metals Cr, Fe and Co too low in energy beside many of their compounds, so this crystal's energy above the hull may be too high."], "caution": "Some of these results are doubtful; see the notes after them.", "values": {"electron_mass_mₑ": 1.3, "electron_masses_by_direction_mₑ": {"in the ab plane": 1.9, "along c": 0.83}, "electron_density_of_states_mass_mₑ": 1.1, "effective_density_of_conduction_states_at_300_K_per_cm3": 3e+19, "distance_to_the_next_conduction_band_of_its_spin_eV": 0.4, "hole_mass_mₑ": 2.0, "hole_masses_by_direction_mₑ": {"in the ab plane": 1.8, "along c": 2.8}, "hole_density_of_states_mass_mₑ": 5.6, "effective_density_of_valence_states_at_300_K_per_cm3": 3.3e+20, "distance_to_the_next_valence_band_of_its_spin_eV": 0.02}, "structure": {"cell": {"a": 3.94, "c": 18.192}, "sites": [["Sr", "4e", 0, 0, 0.4076], ["Cu", "4d", 0, 0.5, 0.25], ["Co", "2a", 0, 0, 0], ["O", "4c", 0, 0.5, 0], ["S", "4e", 0, 0, 0.174]], "relaxed_in": "r²SCAN", "starting_structure": "a measured one from the Crystallography Open Database"}, "ground_state": {"method": "r²SCAN", "program": "dft", "energy_above_hull_meV_per_atom": 65, "magnetic_order": "antiferromagnetic"}, "notes_on_the_results": {"notes": ["HSE06 puts a band edge in another valley, so the masses may differ from these.", "The gap of these bands, 1.31 eV, is well under HSE06's, 2.63, but HSE06 can overstate the gaps of such compounds, so either may be the nearer.", "The magnetic cell is twice as large as the crystal's primitive cell. That folds the bands, so the next band can be the same one, brought from another wavevector.", "The remaining notes are on the crystal's structure and ground state.", "A distortion to a lower symmetry strains the crystal by up to 0.9%, which is averaged out in the structure that is given.", "Without a U, the gap in r²SCAN of a compound with moments on an open d shell can be several times too narrow."]}, "run_times": {"this_property": ["r²SCAN single point with band energies, 6 runs (18 atoms, 189 k-points, spin-polarised): from 31 s (bands at 45 k-points) to 75 s (bands at 320 k-points) on 16 vCPUs (AMD EPYC), summing to 5.6 min.", "BoltzTraP2, band interpolation and Boltzmann transport (18 atoms, 14 bands, 545 irreducible k-points): 26 s on 4 vCPUs (AMD EPYC).", "Together these used 92 vCPU-minutes."]}}